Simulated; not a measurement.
{"formula": "Sb2S3", "space_group": "Pnma", "property": "pair of antisites", "of": {"defect": "S and Sb on each other's sites", "charge": 0}, "method": {"name": "r²SCAN+rVV10 supercell, relaxed in a fixed cell", "program": "our DFT code", "known_error": "It wasn't checked against measurement; in seven tests a larger cell changed it by up to 0.34 eV, and may change it by more where the two atoms aren't neighbours or leave their sites."}, "notes": ["Two nearby atoms of unlike elements, from among S and Sb, were exchanged in a supercell of 60 atoms that repeats every 11.2 Å, and all atoms were relaxed in the fixed cell.", "Only the neutral defect was calculated, though in a crystal with a gap a charged one may cost less.", "An element's sites are numbered in the order in which the structure lists them.", "The values leave out spin–orbit coupling.", "The remaining notes are on the crystal's structure and ground state.", "The gap in r²SCAN+rVV10 is typically 20 to 30% too narrow, by our tests."], "caution": "The crystal's structure or ground state is in some doubt; see the notes after the results.", "structure": {"cell": {"a": 11.472, "b": 3.841, "c": 11.215}, "sites": [["Sb", "4c", 0.029, 0.25, 0.1734], ["Sb", "4c", 0.3525, 0.25, 0.9652], ["S", "4c", 0.0496, 0.25, 0.6224], ["S", "4c", 0.2048, 0.25, 0.3092], ["S", "4c", 0.376, 0.25, 0.5607]], "relaxed_in": "r²SCAN+rVV10", "starting_structure": "a measured one from the Crystallography Open Database"}, "values": {"energy_to_exchange_two_nearby_atoms_eV": 2.4}, "ground_state": {"method": "r²SCAN+rVV10", "program": "our DFT code", "energy_above_hull_meV_per_atom": 0, "magnetic_order": "none"}, "notes_on_the_results": {"notes": ["The cheapest pair is S3–Sb1 (2.54 Å), whose exchange takes 2.40 eV.", "The mean distance to the atoms that were nearest to each site goes from 2.54 to 2.72 Å with Sb on S3's site (1 Sb and 1 S, which end at 2.42 to 3.02 Å) and from 2.54 to 2.61 Å with S on Sb1's site (2 S and 1 Sb, which end at 2.05 to 3.36 Å). The distances that shorten by 0.4 Å or more, to under 3.6 Å, are 1 S–S from 2.53 to 2.05 Å, 1 S–Sb from 3.69 to 2.51 Å, 2 S–Sb from 3.14 to 2.73 Å and 1 S–Sb from 3.42 to 2.86 Å. Besides, 3 S and 1 Sb move by 0.6 to 0.7 Å.", "The crystal's gap in r²SCAN+rVV10 is 1.47 eV, and the swap leaves no level deep in it, and no free electrons or holes. Its filled levels lie up to about 0.2 eV above the valence band.", "A learned potential (PET-OMat) gave DFT its first guesses. It also pushed the atoms around this pair to look for other minima, and the lowest that it reached in that way led DFT to the form that counts. Also relaxed: S2–Sb2 (2.68 Å), 0.18 eV higher; S2–Sb1 (2.53 Å) from its first guess, 0.31 eV higher; S2–Sb1 (2.53 Å) from a pushed guess, 0.34 eV higher; S1–Sb2 (2.47 Å) from a pushed guess, 0.38 eV higher; S3–Sb1 (2.54 Å) from its first guess, 0.39 eV higher; S1–Sb2 (2.47 Å) from its first guess, 0.47 eV higher; S1–Sb1 (3.12 Å), 0.57 eV higher; S3–Sb2 (3.42 Å), 1.16 eV higher.", "The remaining notes are on the crystal's structure and ground state.", "Only estimates put some other structures of this formula higher, so one may still be lower. They rest partly on a stored DFT result in ABINIT's r²SCAN, shifted by a fit to the scale of our DFT code's r²SCAN+rVV10, and partly on a structure that a learned potential relaxed, and DFT didn't."]}, "run_times": {"this_property": ["The learned potential PET-OMat, relaxations of a supercell with an antisite pair (60 atoms, 6 defect positions): 36 s on 16 vCPUs (AMD EPYC).", "Our DFT code, r²SCAN+rVV10 relaxation in a fixed cell, 12 runs (60 atoms, 4 k-points): from 26 s (7 steps) to 83 s (spin-polarised, 8 steps) on 16 vCPUs (AMD EPYC), summing to 8.2 min.", "Our DFT code, r²SCAN+rVV10 single point, 22 runs: from 7 s (20 atoms, 81 k-points) to 83 s (60 atoms, 3×3×3 k-mesh) on 16 vCPUs (AMD EPYC), summing to 11 min.", "Together these used 5.2 vCPU-hours.", "Its runs, timed or not, include those on the perfect crystal."]}}